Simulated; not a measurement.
{"formula": "InGa2Sn2", "space_group": "P4/mbm", "property": "relaxed structure and formation energy", "method": {"name": "r²SCAN", "program": "dft", "known_error": "On alloys and other crystals with few anions or none in our tests, it missed measured formation enthalpies by 0.05 eV per atom and volumes by 1.5% on average. Its competing phases and elements may have used any of our builds. Put on one zero, their energies agreed within 0.13 meV per atom in nine of ten, but about one magnetic run in fifty ended in another state."}, "notes": ["A learned potential took the relaxation's first steps, and DFT finished it. No distortion of lower symmetry was looked for, except any that an order of spins or orbitals brings, so the crystal may be unstable against one.", "The values with spin–orbit coupling rest on a further run, with no atom moved. All the others leave it out.", "The hull is built from a list of measured and predicted phases of these elements, in the same method. Most of those were relaxed by a learned potential and then loosely by DFT, which in a few left the potential's cell as it was.", "The states at the Fermi level are averaged over about 0.1 eV.", "The formation energy is relative to tetragonal In, α-Ga and grey Sn.", "Our list of phases has no other structure of this formula, so none was compared.", "r²SCAN puts grey tin, the reference for Sn, about 0.1 eV per atom too far below white tin, the metal (against the real difference in Mehl et al., arXiv:2010.07168). So a metal's formation energy can be about 0.1 eV too high for each Sn atom, as our fit to measured intermetallics also finds, with a wide scatter. That changes its energy above the hull only where elemental Sn is a competing phase."], "values": {"formation_energy_eV_per_atom": 0.172, "energy_above_hull_meV_per_atom": 172, "cohesive_energy_eV_per_atom": 2.75, "band_gap_eV": 0.0, "states_at_fermi_level_per_eV_per_atom": 0.51, "unenhanced_sommerfeld_coefficient_mJ_per_K2_per_mol_of_atoms": 1.21, "density_g_per_cm3": 6.85, "volume_Å3_per_atom": 23.84, "magnetic_order": "none", "formation_energy_with_spin_orbit_eV_per_atom": 0.175, "band_gap_with_spin_orbit_eV": 0.0, "states_at_fermi_level_with_spin_orbit_per_eV_per_atom": 0.51, "dimensions_of_bonding": 3, "is_polar": false, "nearest_neighbours_Å": {"Ga–Sn": 2.96, "In–Ga": 3.24}, "neighbours": {"In": "4 Ga at 3.24 Å, 2 In at 3.33 Å and 8 Sn at 3.63 Å", "Ga": "6 Sn (2 at 2.96 and 4 at 3.00 Å), 2 In at 3.24 Å and 2 Ga at 3.33 Å", "Sn": "6 Ga (2 at 2.96 and 4 at 3.00 Å), 3 Sn (2 at 3.33 and 1 at 3.55 Å) and 4 In at 3.63 Å"}, "lowest_mixture_of_other_formulas": [{"formula": "Ga", "share_of_atoms": 0.4}, {"formula": "Sn", "share_of_atoms": 0.4}, {"formula": "In", "share_of_atoms": 0.2}], "energy_above_that_mixture_meV_per_atom": 172}, "structure": {"cell": {"a": 8.46, "c": 3.331}, "sites": [["In", "2a", 0, 0, 0], ["Ga", "4g", 0.1468, 0.6468, 0], ["Sn", "4h", 0.3515, 0.8515, 0.5]], "relaxed_in": "r²SCAN", "before_relaxation": {"source": "a calculated one from the Alexandria database", "space_group": "P4/mbm", "cell": {"a": 8.476, "c": 3.419}, "sites": [["In", "2a", 0, 0, 0], ["Ga", "4g", 0.1422, 0.6422, 0], ["Sn", "4h", 0.3471, 0.8471, 0.5]]}}, "notes_on_the_results": {"notes": ["No moments survive from a start with parallel spins."]}, "run_times": {"relaxation_and_ground_state": ["The learned potential PET-MAD, first guess at the structure, which DFT may not use (10 atoms): 11 s on 4 vCPUs (Intel Xeon).", "r²SCAN single point, 3 runs (10 atoms): from 14 s (126 k-points, light settings) to 18 s (126 k-points, spin-polarised, light settings) on 4 vCPUs (Intel Xeon), summing to 50 s.", "r²SCAN relaxation, 2 runs (10 atoms): 9 s (192 k-points, 11 steps) and 10 s (400 k-points, 6 steps) on 16 vCPUs.", "r²SCAN single point with band energies (10 atoms, 192 k-points, bands at 118 k-points): 19 s on 16 vCPUs (Intel Xeon).", "r²SCAN single point with density of states (10 atoms, 108 k-points, 864-point k-mesh for the density of states): 32 s on 4 vCPUs (Intel Xeon).", "r²SCAN+SOC single point with density of states (10 atoms, 108 k-points, 864-point k-mesh for the density of states): 15 s on 16 vCPUs (AMD EPYC).", "Together these used 20 vCPU-minutes."]}}